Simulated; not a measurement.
{"formula": "LiPb(CO3)2", "space_group": "R-3", "property": "band gap", "method": {"name": "HSE06, without phonons or spin–orbit coupling, but for the values that name the coupling", "program": "dft", "known_error": "We have no test on such magnets, and in our tests on 44 magnetic insulators of 3d metals HSE06 missed the measured gap by 0.7 eV on average."}, "notes": ["Whether the gap is direct is judged in the zone of the magnetic cell, which is twice as large as the crystal's primitive cell and folds its bands.", "That is with the moments along c, and is only an estimate, since a magnet's band edges may be other states in the two methods.", "The remaining notes are on the crystal's structure and ground state.", "r²SCAN can choose the wrong magnetic order, or give one to a crystal that really has none."], "caution": "The crystal's structure or ground state is in some doubt; see the notes after the results.", "structure": {"cell": {"a": 4.905, "c": 15.847}, "sites": [["Li", "3a", 0, 0, 0], ["Pb", "3b", 0, 0, 0.5], ["C", "6c", 0, 0, 0.254], ["O", "18f", 0.042, 0.2803, 0.7464]], "relaxed_in": "r²SCAN", "starting_structure": "a calculated one from the Alexandria database"}, "values": {"band_gap_eV": 0.91, "gap_type": "indirect", "least_direct_gap_eV": 1.21, "band_gap_with_spin_orbit_eV": 0.91, "sizes_of_the_largest_moments_within_atomic_spheres_μB": {"Pb": 0.17}}, "ground_state": {"method": "r²SCAN", "program": "dft", "energy_above_hull_meV_per_atom": 49, "band_gap_eV": 0.28, "band_gap_with_spin_orbit_eV": 0.28, "magnetic_order": "antiferromagnetic"}, "notes_on_the_results": {"notes": ["Spin–orbit coupling doesn't change the gap in r²SCAN on this structure, and so is taken not to change HSE06's.", "The coupling changes the ground state's gap by at most a third, and on average narrows its direct gaps by under a third of the least one, so the bands are taken not to be inverted by it.", "The remaining notes are on the crystal's structure and ground state.", "Each spin is spread over several atoms or lies between them. The spin density's absolute value adds up to 1.10 μB per formula unit, and the moments within atomic spheres, without their signs, to 0.68. The state that counts as parallel spins has a net moment of 1.00 μB per formula unit.", "By the formula's charges, its Pb has a partly filled s shell, so in the real crystal those ions may split into two valences, and have no moments. In our tests the lowest forms of BaBiO₃, SrBiO₃ and BiO₂ had two Bi sites and no moments."]}, "run_times": {"this_property": ["HSE06 single point with band energies, 2 runs (20 atoms, 49 k-points, spin-polarised): 44 s (bands at 6 k-points) and 3.7 min (bands at 9 k-points) on 16 vCPUs (Intel Xeon)."]}}